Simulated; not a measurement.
{"formula": "CaSeO3", "space_group": "P2_1/c", "property": "surface energy and band edges", "of": {"face": "(1 0 -1)", "termination": "O, with O at 0.13 Å and CaO at 0.87 Å beneath it as cut"}, "method": {"name": "r²SCAN on a slab, with HSE06 for the band edges that are marked so", "program": "dft", "known_error": "In our tests on ten faces, ionisation energies were on average 0.4 eV off in HSE06 and 0.8 in r²SCAN, and up to 1.1 and 1.7 too low (MgO), and seven faces' affinities 0.3 and 0.4 eV off on average, and up to 0.9 and 1.2; the surface energy is untested."}, "notes": ["The band edges are the crystal's own, and leave out the face's states in the gap.", "The cut breaks 8.8 Ca–O (2.41 to 2.44 Å) bonds per nm², for the two new faces together.", "The slab is bare and stoichiometric. A learned potential (PET-OMat) chose its cut and starting positions, from which r²SCAN relaxed it, with its middle held. A reconstruction may have been missed.", "The remaining notes are on the crystal's structure and ground state.", "The gap in r²SCAN is typically 20 to 30% too narrow, by our tests."], "caution": "The crystal's structure or ground state is in some doubt; see the notes after the results.", "structure": {"cell": {"a": 6.4, "b": 6.795, "c": 8.184, "beta": 127.21}, "sites": [["Ca", "4e", 0.1502, 0.1282, 0.3757], ["Se", "4e", 0.3548, 0.6624, 0.5976], ["O", "4e", 0.0862, 0.6853, 0.9812], ["O", "4e", 0.2108, 0.028, 0.9307], ["O", "4e", 0.3972, 0.5837, 0.8129]], "relaxed_in": "r²SCAN", "starting_structure": "a calculated one from the Materials Project", "slab": {"atoms": 60, "thickness_A": 18.7, "surface_cell": {"a": 6.68, "b": 6.8, "gamma": 90.0}}}, "values": {"surface_energy_J_per_m2": 0.44, "ionisation_energy_eV": 6.9, "electron_affinity_eV": 2.08, "ionisation_energy_hse06_eV": 7.54, "electron_affinity_hse06_eV": 1.72, "gap_at_face_eV": 4.39, "filled_surface_states_above_valence_top_eV": 0.43, "tensile_surface_stress_averaged_over_directions_N_per_m": 0.5, "outer_atoms_move_out_from_slab_middle_A": {"O": -0.01}}, "ground_state": {"method": "r²SCAN", "program": "dft", "energy_above_hull_meV_per_atom": 0, "magnetic_order": "none"}, "notes_on_the_results": {"notes": ["The remaining notes are on the crystal's structure and ground state.", "Learned potentials relaxed some other structures of this formula and put them higher, and DFT didn't calculate them, so one may still be lower."]}, "run_times": {"this_property": ["The learned potential PET-OMat, first guess at the structure, which DFT may not use (20 atoms): 13 s on 4 vCPUs (AMD EPYC).", "The learned potential PET-OMat, screening and relaxations of candidate slabs, 3 runs (at most 128 atoms): from 97 s (1 face) to 7.0 min (14 faces) on 16 vCPUs (Intel Xeon), summing to 11 min.", "r²SCAN relaxation in a fixed cell, 6 runs (cell with vacuum): from 18 s (40 atoms, 9 k-points, 6 steps) to 47 s (60 atoms, 9 k-points, 7 steps) on 16 vCPUs (AMD EPYC), summing to 3.3 min.", "r²SCAN single point, 6 runs (cell with vacuum): from 12 s (40 atoms, 9 k-points) to 38 s (60 atoms, 12 k-points) on 16 vCPUs (AMD EPYC), summing to 2.1 min.", "r²SCAN single point, 6 runs: from 11 s (20 atoms, 36 k-points) to 39 s (40 atoms, 4 k-points, cell with vacuum) on 4 vCPUs (AMD EPYC), summing to 2.6 min.", "r²SCAN single point with band energies, 3 runs (60 atoms, cell with vacuum): from 61 s (9 k-points, bands at 16 k-points) to 77 s (12 k-points, bands at 16 k-points) on 16 vCPUs (AMD EPYC), summing to 3.5 min.", "r²SCAN single point with band energies, 2 runs (20 atoms, bands at 1 k-point): 13 s (24 k-points) and 14 s (3×3×3 k-mesh) on 4 vCPUs (AMD EPYC).", "HSE06 single point with band energies (20 atoms, 3×3×3 k-mesh, bands at 6 k-points): 28 s on 16 vCPUs (AMD EPYC).", "HSE06 single point, 3 runs (40 atoms, 4 k-points, cell with vacuum): 8.0 to 8.5 min each on 16 vCPUs (AMD EPYC), summing to 25 min.", "Together these used 12 vCPU-hours.", "These runs were for 3 cuts of its faces together."]}}